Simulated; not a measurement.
{"formula": "Zr4Zn2C", "space_group": "Fd-3m", "property": "orbital make-up of the electronic states", "method": {"name": "r²SCAN, with Löwdin's projections of the states", "program": "our DFT code", "known_error": "In our tests on 61 crystals, our DFT code and VASP agreed within 0.05 eV on a centre and 1 point on a share nine times in ten, but another choice of orbitals often changes a share by 10 to 60% of itself, and typically moves a centre by 0.1 eV, or by 0.3 for an early metal's d and 0.7 for a metal's p."}, "notes": ["Our DFT code projects the states on free atoms' orbitals, made orthogonal by Löwdin's method, and our own script averages over energy, so counts and shares are approximate.", "A shell's centre is the mean energy of the middle 80% of its filled states, over all its element's atoms, and its marks are the means around their 10% and 90% points. Its count includes its share of the bonds, so a formally empty shell has one too.", "In our tests against measurement (in arXiv:1505.05245 and arXiv:2007.11150), r²SCAN put the d states of Zn and Cd 1.6 to 3.2 eV too high.", "Energies are from the Fermi level, and states are counted down to −17 eV. A shell may have gaps between its marks, so its centre is a mean and needn't be a level. Weight in a distant band can pull a mark far out, and the centre too.", "Densities of states are of both spins, and are converged to about 5%, except beside narrow peaks and in dips. Those at the Fermi level are averaged over about 0.1 eV, so beside a steep edge they take in its tail.", "The rest of the states lies in shells that aren't named, such as most elements' outer s, or in no orbital, as between the atoms. Most metals' empty p shells aren't projected on, so their neighbours' counts and shares take in part of that weight."], "caution": "The crystal's structure or ground state is in some doubt; see the notes after the results.", "structure": {"origin_choice": 2, "cell": {"a": 12.552}, "sites": [["Zr", "16c", 0, 0, 0], ["Zr", "48f", 0.4421, 0.125, 0.125], ["Zn", "32e", 0.212, 0.212, 0.212], ["C", "16d", 0.5, 0.5, 0.5]], "relaxed_in": "r²SCAN", "starting_structure": "a calculated one from the Alexandria database"}, "values": {"filled_shells": {"Zr 4d": {"electrons_per_atom": 3.2, "centre_eV": -1.77, "lower_mark_eV": -5.2, "upper_mark_eV": -0.3}, "Zn 3d": {"electrons_per_atom": 9.9, "centre_eV": -7.32, "lower_mark_eV": -7.5, "upper_mark_eV": -7.2}, "C 2p": {"electrons_per_atom": 3.3, "centre_eV": -2.77, "lower_mark_eV": -4.2, "upper_mark_eV": -1.5}}, "states_at_the_fermi_level_per_eV_per_atom": 0.52, "mean_states_per_eV_per_atom_in_ranges_from_the_fermi_level": {"−1.5 to 0 eV": 0.78, "−0.3 to 0 eV": 0.64, "0 to 0.3 eV": 0.63, "0 to 1.5 eV": 0.58}, "shares_at_the_fermi_level_percent": {"Zr 4d": 79, "C 2p": 2, "Zn 3d": 1, "the rest": 19}, "states_at_the_fermi_level_per_eV_per_atom_of_its_element": {"Zr 4d": 0.72, "Zn 3d": 0.017, "C 2p": 0.066}}, "ground_state": {"method": "r²SCAN", "program": "our DFT code", "energy_above_hull_meV_per_atom": 50, "magnetic_order": "ferromagnetic", "kind_of_order_is_decided_in_this_method": false}, "notes_on_the_results": {"notes": ["Within 1.5 eV of the Fermi level the density of states, per eV and atom and averaged over about 0.1 eV, is highest (1.08) at −0.90 eV. It stays above half of that from −1.18 to −0.03 eV. Within 1.5 eV of the Fermi level it is lowest (0.24) at +1.30 eV.", "The remaining notes are on the crystal's structure and ground state.", "The magnetic order is undecided, since a rougher run with opposed spins, which are slight within the atomic spheres, ended near or below parallel spins and wasn't followed up. DFT often gives a metal weak moments that the real one lacks, so this one's may not be real."]}, "run_times": {"this_property": ["Our DFT code, r²SCAN single point with density of states (28 atoms, 5×5×5 k-mesh, 9×9×9 k-mesh for the density of states, spin-polarised): 93 s on 16 vCPUs (Intel Xeon)."]}}